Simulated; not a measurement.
{"formula": "KLiTiF6", "space_group": "P312", "property": "orbital make-up of the electronic states", "method": {"name": "r²SCAN, with Löwdin's projections of the states", "program": "our DFT code", "known_error": "In our tests on 61 crystals, our DFT code and VASP agreed within 0.05 eV on a centre and 1 point on a share nine times in ten, but another choice of orbitals often changes a share by 10 to 60% of itself, and typically moves a centre by 0.1 eV, or by 0.3 for an early metal's d and 0.7 for a metal's p."}, "notes": ["Our DFT code projects the states on free atoms' orbitals, made orthogonal by Löwdin's method, and our own script averages over energy, so counts and shares are approximate.", "A shell's centre is the mean energy of the middle 80% of its filled states, over all its element's atoms, and its marks are the means around their 10% and 90% points. Its count includes its share of the bonds, so a formally empty shell has one too.", "What a shell has below the lowest energy that is counted, as in the 2s bands of N, O and F, is left out, so its count can be short.", "Energies are from the valence-band top, and states are counted down to −12 eV, or −17 for K 3p. A shell may have gaps between its marks, so its centre is a mean and needn't be a level. Weight in a distant band can pull a mark far out, and the centre too.", "The shares of the highest filled and the lowest empty state are means over any states that are degenerate with them. Those within 0.3 eV can differ, since a flatter band nearby can outweigh that state.", "The rest of the states lies in shells that aren't named, such as most elements' outer s, or in no orbital, as between the atoms. Most metals' empty p shells aren't projected on, so their neighbours' counts and shares take in part of that weight.", "The remaining notes are on the crystal's structure and ground state.", "The gap of a halide in r²SCAN is typically 25 to 35% too narrow, by our tests."], "values": {"filled_shells": {"K 3p": {"electrons_per_atom": 6.0, "centre_eV": -8.47, "lower_mark_eV": -8.5, "upper_mark_eV": -8.4}, "Ti 3d": {"electrons_per_atom": 1.7, "centre_eV": -2.35, "lower_mark_eV": -2.6, "upper_mark_eV": -1.7}, "F 2p": {"electrons_per_atom": 5.6, "centre_eV": -1.12, "lower_mark_eV": -2.4, "upper_mark_eV": -0.1}}, "shares_within_0.3_eV_of_the_valence_band_top_percent": {"F 2p": 99, "the rest": 1}, "shares_within_0.3_eV_of_the_conduction_band_bottom_percent": {"Ti 3d": 82, "F 2p": 15, "the rest": 3}, "shares_of_the_highest_filled_state_percent": {"F 2p": 99, "the rest": 1}, "shares_of_the_lowest_empty_state_percent": {"Ti 3d": 81, "F 2p": 14, "the rest": 5}}, "structure": {"cell": {"a": 5.189, "c": 5.694}, "sites": [["K", "1a", 0, 0, 0], ["Li", "1d", "1/3", "2/3", 0.5], ["Ti", "1f", "2/3", "1/3", 0.5], ["F", "6l", 0.3892, 0.0207, 0.3122]], "relaxed_in": "r²SCAN", "starting_structure": "a calculated one from the Alexandria database"}, "ground_state": {"method": "r²SCAN", "program": "our DFT code", "energy_above_hull_meV_per_atom": 8, "magnetic_order": "none"}, "notes_on_the_results": {"notes": ["The highest energy at which K 3p holds most of the states is −8.41 eV, and the next band begins 5.65 eV above that."]}, "run_times": {"this_property": ["Our DFT code, r²SCAN single point with density of states (9 atoms, 180 k-points, 1,690-point k-mesh for the density of states): 18 s on 16 vCPUs (Intel Xeon)."]}}